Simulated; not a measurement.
{"title": "H(g) + F* → HF(g), at a surface Ge atom on F-covered Ge(111)", "sort": "abstraction by a radical", "process": "epitaxy on Ge from the vapour, or its doping, pretreatment or contamination", "equation": "H(g) + F* → HF(g)", "surface": "F-covered Ge(111): unreconstructed. Each dangling bond bears F. The site is a surface Ge atom. In the equation, * marks a group on the surface.", "molecules": ["atomic hydrogen"], "series": [{"series": "abstraction by a radical, as the crystal changes (reaction: H(g) + F* → HF(g); face: (111); cover of the other sites: F)", "what_changes": "the crystal", "here": "Ge, at a surface Ge atom"}, {"series": "abstraction by a radical, as the face changes (reaction: H(g) + F* → HF(g); crystal: Ge; cover of the other sites: F; at a surface Ge atom)", "what_changes": "the face", "here": "(111)"}], "method": {"slab": "The slab has 8 atomic layers, and was built at the bulk's r²SCAN+rVV10 lattice constants. Its lowest two layers are held, as is the underside's ending of H. The top's reconstruction and cover were chosen, and weren't tested against others. For this record DFT relaxed all but the 27 held atoms of the slab's 90 (Ge₇₂H₉F₉), in a periodic cell of 12.00 by 12.00 Å at 120° (1.25 nm²) that is 30 Å high.", "dft": "Plane-wave PAW DFT in our DFT code, with a cutoff of 570 eV (around which the plane waves fade out), a 2×2 mesh of k-points shifted from Γ by 0.5 and 0.5 of a step, Gaussian smearing of 0.02 eV and a dipole correction. Each gas is one molecule in a box, at the same cutoff. Structures were converged on r²SCAN+rVV10's own forces, to 0.03 eV/Å unless a doubt says otherwise, by our optimiser, in which a learned potential only chooses the next point. Each energy is then a single point with a search for lower electronic states, magnetic ones included. The values in HSE06-D3(BJ), rev-vdW-DF2 and RPBE are such single points on r²SCAN+rVV10's structures, and not those methods' own minima or saddles. RPBE has no dispersion term, so can put a state that dispersion binds, as it does a large adsorbed molecule, far too high.", "search": "The radical was set down by rule at the most open site, and the path was sought in DFT from there. That came after searches with a learned potential had given no path. Each saddle has a negative curvature in DFT, and was followed down on both sides. Another path, or another reaction altogether, may exist.", "clusters": "A value “on a cluster” is the slab's in HSE06-D3(BJ), plus the named method's less HSE06-D3(BJ)'s on H10FGe4, which is cut from each structure around the reacting atoms, with H on its 9 cut bonds. A gas is its own cluster. Those runs are our DFT code's, all-electron and scalar-relativistic, with the functionals in x2c-TZVPPall with added diffuse functions, and with no counterpoise correction. CCSD(T) is on restricted Hartree–Fock orbitals, with a frozen core and frozen natural orbitals, in x2c-TZVPPall, and MP2 adds the step to x2c-QZVPPall with diffuse functions, without extrapolating. Whatever the cluster leaves out, such as most of a molecule's binding by dispersion, stays the hybrid's. As a test of the cut, the change from r²SCAN+rVV10 to HSE06-D3(BJ) in the barrier differs by 0.04 eV between cluster and slab, or 13% of that value.", "zero_point_terms": "They are harmonic, from the vibrations of 6 atoms at and around the reacting bonds, with all the others held. Each is for r²SCAN+rVV10's own states, and needn't suit a method whose value is between others.", "warnings": "The optimiser's points go through the program's interface for dynamics, which can warn of a trajectory's energy whenever the search jumps to an unrelated structure. A real change of electronic state at a given structure shows against its single point, and is then listed as a doubt."}, "known_errors": ["This sort of step missed our check against measurements. Against 3 measured activation energies for an H atom to take hydrogen from silicon or diamond, with zero-point terms added and the lowest of our mechanisms for each, r²SCAN+rVV10 was off by 0.15 eV on average (131% of their mean size), and too low in each. Most of that error is diamond's, as silicon has almost no barrier.", "On our structures, mostly of non-metals, VASP's single points repeated 133 of r²SCAN+rVV10's barriers to 0.008 eV on average (1% of their mean size), and 159 reaction energies to 0.012 eV (1%). A finer k-mesh moved such values by under 0.01 eV on average (under 1%), and by 0.17 eV at most.", "Energies are electronic ones, extrapolated to no smearing, with no zero-point, thermal or entropy terms and no spin–orbit coupling. They hold for this slab and coverage, and the slab's size wasn't varied for this case."], "reacting_bonds": {"site_and_mechanism": "the radical bonds to the F atom", "bonds_to_form": ["H91–F89"], "bonds_to_break": ["Ge5–F89"]}, "outcome": "One saddle was found on the path. The path's largest rise is from the path's end to the products apart.", "values": [{"quantity": "barrier", "definition": "The energy of the saddle less that of the path's start.", "eV": {"r²SCAN+rVV10": 0.3, "CCSD(T) on a cluster": 0.59, "HSE06-D3(BJ)": 0.43, "rev-vdW-DF2": 0.1, "RPBE": 0.26, "ωB97M-V on a cluster": 0.52}, "agreement": "The slab's 3 methods with dispersion span 0.33 eV, or 110% of r²SCAN+rVV10's value.", "zero_point_term_to_add_eV": {"r²SCAN+rVV10": 0.0}}, {"quantity": "saddle's energy from the gas", "definition": "The energy of the saddle less that of the reactants apart. It's negative where the saddle lies below the gas's level.", "eV": {"r²SCAN+rVV10": 0.27, "CCSD(T) on a cluster": 0.58, "HSE06-D3(BJ)": 0.41, "rev-vdW-DF2": 0.08, "RPBE": 0.28, "ωB97M-V on a cluster": 0.53}, "agreement": "The slab's 3 methods with dispersion agree on the sign, and span 0.33 eV, or 122% of r²SCAN+rVV10's value. RPBE, without dispersion, has the same sign as r²SCAN+rVV10.", "zero_point_term_to_add_eV": {"r²SCAN+rVV10": 0.01}}, {"quantity": "reverse barrier", "definition": "The energy of the saddle less that of the path's end.", "eV": {"r²SCAN+rVV10": 2.05, "CCSD(T) on a cluster": 2.36, "HSE06-D3(BJ)": 2.2, "rev-vdW-DF2": 2.01, "RPBE": 1.95, "ωB97M-V on a cluster": 2.32}, "agreement": "The slab's 3 methods with dispersion span 0.19 eV, or 9% of r²SCAN+rVV10's value.", "zero_point_term_to_add_eV": {"r²SCAN+rVV10": -0.25}}, {"quantity": "largest rise", "definition": "Each method's own largest rise from one state to a later one, between the reactants and the products, among the states that it calculated. In r²SCAN+rVV10 it's from the path's end to the products apart.", "eV": {"r²SCAN+rVV10": 0.45, "CCSD(T) on a cluster": 0.59, "HSE06-D3(BJ)": 0.43, "rev-vdW-DF2": 0.39, "RPBE": 0.28, "ωB97M-V on a cluster": 0.53}, "agreement": "The slab's 3 methods with dispersion span 0.06 eV, or 13% of r²SCAN+rVV10's value.", "zero_point_term_to_add_eV": {"r²SCAN+rVV10": -0.07}}, {"quantity": "adsorption energy", "definition": "The energy of the path's start less that of the reactants apart. It's negative where the gas binds, before it reacts. That state is only where the aimed path led.", "eV": {"r²SCAN+rVV10": -0.02, "CCSD(T) on a cluster": -0.01, "HSE06-D3(BJ)": -0.02, "rev-vdW-DF2": -0.03, "RPBE": 0.02, "ωB97M-V on a cluster": 0.01}, "agreement": "The slab's 3 methods with dispersion agree on the sign, and span 0.01 eV.", "zero_point_term_to_add_eV": {"r²SCAN+rVV10": 0.01}}, {"quantity": "reaction energy", "definition": "The energy of the products apart less that of the reactants apart. It's negative where the step releases energy. The surface after was relaxed from this path's end, and may not be in its lowest form.", "eV": {"r²SCAN+rVV10": -1.33, "CCSD(T) on a cluster": -1.44, "HSE06-D3(BJ)": -1.43, "rev-vdW-DF2": -1.55, "RPBE": -1.57, "ωB97M-V on a cluster": -1.4}, "agreement": "The slab's 3 methods with dispersion agree on the sign, and span 0.22 eV, or 17% of r²SCAN+rVV10's value. RPBE, without dispersion, has the same sign as r²SCAN+rVV10.", "zero_point_term_to_add_eV": {"r²SCAN+rVV10": 0.19}}, {"quantity": "reaction energy before anything leaves", "definition": "The energy of the path's end less that of the reactants apart.", "eV": {"r²SCAN+rVV10": -1.78, "CCSD(T) on a cluster": -1.78, "HSE06-D3(BJ)": -1.79, "rev-vdW-DF2": -1.94, "RPBE": -1.66, "ωB97M-V on a cluster": -1.78}, "agreement": "The slab's 3 methods with dispersion agree on the sign, and span 0.16 eV, or 9% of r²SCAN+rVV10's value. RPBE, without dispersion, has the same sign as r²SCAN+rVV10.", "zero_point_term_to_add_eV": {"r²SCAN+rVV10": 0.26}}, {"quantity": "desorption energy of what leaves", "definition": "The energy of the products apart less that of the path's end. It includes the surface's relaxation afterwards, and no barrier to it was searched for.", "eV": {"r²SCAN+rVV10": 0.45, "CCSD(T) on a cluster": 0.34, "HSE06-D3(BJ)": 0.36, "rev-vdW-DF2": 0.39, "RPBE": 0.09, "ωB97M-V on a cluster": 0.38}, "agreement": "The slab's 3 methods with dispersion agree on the sign, and span 0.09 eV, or 20% of r²SCAN+rVV10's value. RPBE, without dispersion, has the same sign as r²SCAN+rVV10.", "zero_point_term_to_add_eV": {"r²SCAN+rVV10": -0.07}}], "rate_constants": {"about": "log₁₀ of rates in s⁻¹ over one saddle at one site, by harmonic transition-state theory. Each takes its method's energies, and r²SCAN+rVV10's quantum vibrations of the atoms that the zero-point terms cover, with those under 50 cm⁻¹ raised to that. The spread is that of the methods with dispersion. It isn't the whole error, since tunnelling, other paths, anharmonic motion and the other atoms' entropy are left out. None is given where a barrier is too low for the theory, or from a molecule that the method binds by under 3kT. They haven't been checked against measurements, and aren't rates of growth or etching.", "tables": [{"of": "From the gas over the saddle. It's for a free site and an ideal gas at 1 Torr, and holds while adsorbed molecules mostly desorb again. None is given where they would mostly fill the site.", "rates": [{"celsius": 300, "log10_per_second": {"r²SCAN+rVV10": 3.6, "CCSD(T) on a cluster": 0.9, "HSE06-D3(BJ)": 2.4, "rev-vdW-DF2": 5.4, "RPBE": 3.6, "ωB97M-V on a cluster": 1.4}, "spread_in_decades": 4.5}, {"celsius": 400, "log10_per_second": {"r²SCAN+rVV10": 4.0, "CCSD(T) on a cluster": 1.7, "HSE06-D3(BJ)": 3.0, "rev-vdW-DF2": 5.5, "RPBE": 4.0, "ωB97M-V on a cluster": 2.1}, "spread_in_decades": 3.8}, {"celsius": 500, "log10_per_second": {"r²SCAN+rVV10": 4.3, "CCSD(T) on a cluster": 2.3, "HSE06-D3(BJ)": 3.4, "rev-vdW-DF2": null, "RPBE": 4.3, "ωB97M-V on a cluster": 2.6}}]}, {"of": "Backwards from the path's end over the saddle. The molecule can desorb instead, so this doesn't rank gases by how readily they react.", "rates": [{"celsius": 300, "log10_per_second": {"r²SCAN+rVV10": -2.3, "CCSD(T) on a cluster": -5.0, "HSE06-D3(BJ)": -3.6, "rev-vdW-DF2": -2.0, "RPBE": null, "ωB97M-V on a cluster": -4.6}, "spread_in_decades": 3.0}, {"celsius": 400, "log10_per_second": {"r²SCAN+rVV10": 0.1, "CCSD(T) on a cluster": -2.2, "HSE06-D3(BJ)": -1.0, "rev-vdW-DF2": 0.4, "RPBE": null, "ωB97M-V on a cluster": -1.8}, "spread_in_decades": 2.6}, {"celsius": 500, "log10_per_second": {"r²SCAN+rVV10": 2.0, "CCSD(T) on a cluster": 0.0, "HSE06-D3(BJ)": 1.0, "rev-vdW-DF2": 2.2, "RPBE": null, "ωB97M-V on a cluster": 0.2}, "spread_in_decades": 2.2}]}]}, "states": {"about": "All of these are r²SCAN+rVV10's, unless a key names another method. An atom's number is its place in the cell, and a bonded neighbour is any atom within about 1.3 times the sum of the covalent radii, which at a saddle can be a mere contact. Energies count from the surface before the step, with any arriving gas far away. An imaginary wavenumber is from DFT's curvature along a direction that the optimiser's model gave, so its size is a lower limit. Stiff vibrations are the harmonic ones above 1300 cm⁻¹, of the atoms around the reacting bonds alone. Bader's charges are left out where their basins were doubtful, and on a slab with covalent bonds between like atoms, where their signs can mislead. Löwdin's are on another scale, and are too positive by the electrons that their orbitals miss, as their mean shows. Atoms' moments are Hirshfeld's. A slab's gap and edges are those of the whole thin slab at its k-points, surface states and underside included, so they aren't the material's own. Those points omit Γ, so they can overstate even the slab's gap, and serve only to compare states. Where a molecule has no bound empty level, its LUMO is a state of its box. The dipole is the whole cell's, and is positive where its positive end is on top.", "in_order": [{"state": "the surface before the step", "is": "a minimum", "lengths_Å": {"Ge5–F89": 1.73}, "bonded_neighbours_Å": {"Ge5": "F89 1.73, Ge18 2.43, Ge14 2.43, Ge17 2.43", "F89": "Ge5 1.73"}, "loewdin_charges_e": {"Ge5": 0.65, "F89": -0.45, "mean of all atoms": 0.03}, "gap_eV": {"r²SCAN+rVV10": 1.18, "HSE06-D3(BJ)": 1.54}, "band_edges_from_the_vacuum_eV": {"r²SCAN+rVV10": {"highest_filled": -7.35, "lowest_empty": -6.17}, "HSE06-D3(BJ)": {"highest_filled": -7.67, "lowest_empty": -6.12}}, "dipole_e_Å": -1.94}, {"state": "the arriving gas", "is": "an atom of H", "bonded_neighbours_Å": {"H91": "none"}, "loewdin_charges_e": {"H91": 0.0, "mean of all atoms": 0.0}, "moments_muB": {"molecule": 1.0, "H91": 1.0}}, {"state": "the path's start", "is": "a minimum", "energy_eV": -0.02, "lengths_Å": {"H91–F89": 2.66, "Ge5–F89": 1.74}, "bonded_neighbours_Å": {"Ge5": "F89 1.74, Ge18 2.43, Ge14 2.43, Ge17 2.43", "F89": "Ge5 1.74", "H91": "none"}, "loewdin_charges_e": {"Ge5": 0.64, "F89": -0.44, "H91": 0.01, "mean of all atoms": 0.03}, "moments_muB": {"cell": 1.0, "H91": 0.97}, "gap_eV": {"r²SCAN+rVV10": 1.18, "HSE06-D3(BJ)": 1.54}, "dipole_e_Å": -1.94}, {"state": "the saddle", "is": "a saddle", "energy_eV": 0.27, "lengths_Å": {"H91–F89": 1.44, "Ge5–F89": 1.84}, "angles_deg": {"Ge5–F89–H91": 178}, "imaginary_wavenumber_per_cm": 1042, "bonded_neighbours_Å": {"Ge5": "F89 1.84, Ge18 2.43, Ge14 2.43, Ge17 2.43", "F89": "Ge5 1.84", "H91": "none"}, "loewdin_charges_e": {"Ge5": 0.5, "F89": -0.41, "H91": 0.15, "mean of all atoms": 0.03}, "moments_muB": {"cell": 1.0, "H91": 0.6, "Ge5": 0.13}, "gap_eV": {"r²SCAN+rVV10": 0.72, "HSE06-D3(BJ)": 1.02}, "dipole_e_Å": -1.77}, {"state": "the path's end", "is": "a minimum", "energy_eV": -1.78, "lengths_Å": {"H91–F89": 0.94, "Ge5–F89": 2.76}, "stiff_vibrations_per_cm": [3618], "bonded_neighbours_Å": {"Ge5": "Ge18 2.43, Ge17 2.43, Ge14 2.44", "F89": "H91 0.94", "H91": "F89 0.94"}, "loewdin_charges_e": {"Ge5": 0.19, "F89": -0.45, "H91": 0.49, "mean of all atoms": 0.03}, "moments_muB": {"cell": -1.0, "Ge5": -0.51}, "gap_eV": {"r²SCAN+rVV10": 0.62, "HSE06-D3(BJ)": 0.98}, "dipole_e_Å": -1.69}, {"state": "the surface after the step", "is": "a minimum", "bonded_neighbours_Å": {"Ge5": "Ge18 2.43, Ge14 2.43, Ge17 2.43"}, "loewdin_charges_e": {"Ge5": 0.14, "mean of all atoms": 0.03}, "moments_muB": {"cell": -1.0, "Ge5": -0.53}, "gap_eV": {"r²SCAN+rVV10": 0.52, "HSE06-D3(BJ)": 0.87}, "band_edges_from_the_vacuum_eV": {"r²SCAN+rVV10": {"highest_filled": -7.09, "lowest_empty": -6.57}, "HSE06-D3(BJ)": {"highest_filled": -7.37, "lowest_empty": -6.5}}, "dipole_e_Å": -1.76}, {"state": "the leaving gas", "is": "a molecule of HF", "lengths_Å": {"H91–F89": 0.92}, "stiff_vibrations_per_cm": [4095], "bonded_neighbours_Å": {"F89": "H91 0.92", "H91": "F89 0.92"}, "loewdin_charges_e": {"F89": -0.46, "H91": 0.53, "mean of all atoms": 0.04}, "homo_lumo_gap_eV": {"r²SCAN+rVV10": 9.73, "HSE06-D3(BJ)": 10.74}}]}, "structures": {"about": "Positions in Å of the reacting groups and the atoms that hold them, with the vacuum along +z. The slab is periodic in its plane, so two bonded atoms may be printed a cell apart. The minima and saddles are r²SCAN+rVV10's.", "the path's start": "Ge5 2.01 5.77 18.07; Ge14 2.01 3.46 17.33; Ge17 0.01 6.93 17.32; Ge18 4.01 6.92 17.33; F89 2.01 5.77 19.80; H91 2.69 5.21 22.31", "the saddle": "Ge5 2.01 5.77 18.12; Ge14 2.01 3.47 17.33; Ge17 0.02 6.92 17.33; Ge18 4.00 6.92 17.33; F89 2.03 5.78 19.96; H91 2.06 5.85 21.40", "the path's end": "Ge5 2.00 5.75 18.25; Ge14 2.00 3.49 17.32; Ge17 0.05 6.89 17.34; Ge18 3.96 6.90 17.39; F89 1.89 7.68 20.21; H91 1.18 8.28 20.34"}, "run_times": ["relaxations with the learned potential PET-MAD and D3(BJ) (90 atoms): 23 s on 8 vCPUs (AMD EPYC).", "search for the step's paths with the learned potential PET-MAD and D3(BJ), 2 runs (91 atoms): 569 to 1,690 s each on 16 vCPUs (AMD EPYC, Intel Xeon).", "r²SCAN+rVV10 relaxation in our DFT code, with the learned potential PET-MAD choosing the steps, 3 runs (89 to 90 atoms): 384 to 501 s each on 16 vCPUs (AMD EPYC, Intel Xeon).", "r²SCAN+rVV10 single point in our DFT code, with a search for lower electronic states, 6 runs (89 to 91 atoms): 179 to 739 s each on 16 vCPUs (AMD EPYC, Intel Xeon).", "r²SCAN+rVV10 relaxation of a molecule in our DFT code, with the learned potential PET-MAD choosing the steps, 3 runs (1 to 2 atoms): 15 to 53 s each on 8 vCPUs (AMD EPYC, Intel Xeon).", "r²SCAN+rVV10 single point of a molecule in our DFT code, with a search for lower electronic states, 3 runs (1 to 2 atoms): 15 to 44 s each on 8 vCPUs (AMD EPYC, Intel Xeon).", "r²SCAN+rVV10 search for saddles and their ends in our DFT code, with the learned potential PET-MAD choosing the steps, 2 runs (91 atoms): 3,426 to 18,512 s each on 16 vCPUs (AMD EPYC, Intel Xeon).", "search for the lowest product with the learned potential PET-MAD and D3(BJ), 2 runs (91 atoms): 71 to 84 s each on 16 vCPUs (AMD EPYC).", "rev-vdW-DF2 single point of a molecule in our DFT code, with a search for lower electronic states, 3 runs (1 to 2 atoms): 23 to 40 s each on 8 vCPUs (AMD EPYC, Intel Xeon).", "RPBE single point of a molecule in our DFT code, with a search for lower electronic states, 3 runs (1 to 2 atoms): 7 to 16 s each on 8 vCPUs (AMD EPYC, Intel Xeon).", "HSE06-D3(BJ) single point of a molecule in our DFT code, with a search for lower electronic states, 3 runs (1 to 2 atoms): 15 to 40 s each on 8 vCPUs (AMD EPYC, Intel Xeon).", "rev-vdW-DF2 single point in our DFT code, with a search for lower electronic states, 2 runs (89 to 90 atoms): 167 to 373 s each on 16 vCPUs (AMD EPYC, Intel Xeon).", "RPBE single point in our DFT code, with a search for lower electronic states, 2 runs (89 to 90 atoms): 198 to 350 s each on 16 vCPUs (AMD EPYC, Intel Xeon).", "HSE06-D3(BJ) single point in our DFT code, with a search for lower electronic states, 2 runs (89 to 90 atoms): 29 s each on one H100.", "r²SCAN+rVV10 force constants by finite differences in our DFT code, 6 runs (89 to 91 atoms): 591 to 7,686 s each on 16 vCPUs (AMD EPYC, Intel Xeon).", "r²SCAN+rVV10 force constants by finite differences in our DFT code, 3 runs (1 to 2 atoms): 40 to 59 s each on 8 vCPUs (AMD EPYC, Intel Xeon).", "a run of our DFT code that needed more memory (91 atoms): 3,555 s on 16 vCPUs (Intel Xeon).", "r²SCAN+rVV10 search for saddles and their ends in our DFT code, with the learned potential PET-MAD choosing the steps (91 atoms): 3,265 s on 32 vCPUs (AMD EPYC).", "rev-vdW-DF2 single points on 4 structures in our DFT code, with a search for lower electronic states (91 atoms): 1,594 s on 16 vCPUs (Intel Xeon).", "RPBE single points on 4 structures in our DFT code, with a search for lower electronic states (91 atoms): 1,357 s on 16 vCPUs (Intel Xeon).", "HSE06-D3(BJ) single points on 4 structures in our DFT code, with a search for lower electronic states (91 atoms): 119 s on one H100.", "single points of a molecule or a capped cluster in HSE06-D3(BJ), ωB97M-V, r²SCAN+rVV10, in a triple-zeta basis, in our DFT code, 7 runs (1 to 15 atoms): 3 to 65 s each on 8 vCPUs (AMD EPYC, Intel Xeon).", "CCSD(T) of a molecule or a capped cluster in a triple-zeta basis, with MP2 in a quadruple-zeta one, in our DFT code, 5 runs (13 to 15 atoms): 94 to 223 s each on 16 vCPUs (AMD EPYC, Intel Xeon).", "CCSD(T) of a molecule or a capped cluster in a triple-zeta basis, with MP2 in a quadruple-zeta one, in our DFT code, 2 runs (1 to 2 atoms): 2 to 10 s each on 8 vCPUs (AMD EPYC, Intel Xeon)."]}